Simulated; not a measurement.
{"material": "amorphous Zn₃₆Ga₃₃W₁₇In₁₄ oxide", "nominal_atomic_percent": {"Ga": 12.82, "In": 5.44, "O": 61.17, "W": 6.6, "Zn": 13.98}, "how_its_cells_were_made": "The learned potential PET-MAD-S 1.6 cooled 6 melts of about 100 atoms (starting temperature 2800 to 3600 K) at 62 to 79 K/ps, with its pressure corrected to DFT's, to 45% of their starting temperature, and then to 300 K in a few ps. VASP, in r²SCAN+rVV10 without spin, then relaxed each glass's atoms and volume at 0 K. Springs kept the hot anions from pairing. So fast a quench leaves more disorder than a real glass has, and the composition may really crystallise or unmix.", "cells": 6, "density": {"method": "The volume that VASP's r²SCAN+rVV10 gave after the learned potential's quench.", "known_error": "It was 4% from the measured density (root mean square) in 45 oxide glasses and dense films.", "g_per_cm3": 5.86}, "thermal_conductivity": {"method": "Calculated by the harmonic theory of Allen and Feldman, in r²SCAN+rVV10 without spin, by our plane-wave PAW DFT code. That relaxed each cell's atoms again at its volume, to 0.003 eV/Å, and found its force constants by perturbation theory, at 500 eV and Γ. They were interpolated to 4×4×4 wavevectors, with the long-ranged forces of the Born charges. A mode's diffusivity sums its couplings to the others by the heat flux, and we gave that sum's delta function a Gaussian's standard deviation of 0.96 to 1 meV, which is four spacings of the lower half of the modes. The modes have Bose–Einstein statistics, and the structure is frozen at every temperature. Anharmonicity, the long free paths of sound waves, any electrons' heat and a film's interfaces are left out.", "known_error": "It usually reads low, and it failed its check on films. For about 55 bulk oxide glasses at room temperature, it gave a median 0.8 of the measured value, and 0.65 to 1.1 for eight in ten. About a quarter of those were measured as diffusivities, which we multiplied by our own heat capacities. For 19 oxide and nitride films the median was 0.8 too, but that range was 0.5 to 1.6, and it predicted the changes between one laboratory's films no better than assuming none. In–Zn and In–Ga–Zn oxides read 0.45 to 0.75, and no oxide of Hf or Zr could be checked. Other temperatures are nearly unchecked, and the cold values can be much lower still, as Si₃N₄'s was at 100 K.", "numerical_tests": "In tests on three to fourteen oxide cells each, other k-points, a higher cutoff or HSE06 moved the value at 300 K by under 2%. Twice the atoms moved Al₂O₃'s by 2%, and SiO₂'s by −1 ± 8%. VASP's force constants, with our own sum, agreed within 3% in two cells.", "cautions": ["Some of these results are doubtful; see the notes after them."], "at_300_k_w_per_m_k": 0.663, "its_standard_error_over_the_cells": 0.02, "by_cell_at_300_k_w_per_m_k": {"1": 0.614, "2": 0.728, "3": 0.638, "4": 0.621, "5": 0.736, "6": 0.642}, "thermal_diffusivity_at_300_k_mm2_per_s": 0.276, "by_temperature_w_per_m_k": {"100 K": 0.404, "150 K": 0.513, "200 K": 0.582, "250 K": 0.63, "300 K": 0.663, "400 K": 0.705, "500 K": 0.728, "600 K": 0.742}, "notes_on_the_results": {"cautions": ["In cell 2, some interpolated modes away from Γ are imaginary, and are left out."]}}, "minimum_thermal_conductivity": {"method": "Cahill and Pohl's formula, for comparison, with the speeds of sound from Voigt's averages of VASP's r²SCAN+rVV10 elastic constants. For those a learned potential proposed how the ions follow a strain.", "known_error": "For about 75 oxides and nitrides, the value at 300 K was a median 1.0 times the measured one, and 0.7 to 1.6 for eight in ten. Such cells' Young's moduli average about a fifth under the measured ones, so the speeds are probably a tenth low.", "longitudinal_and_transverse_speeds_km_per_s": [4.29, 2.25], "at_300_k_w_per_m_k": 0.81, "at_high_temperature_w_per_m_k": 0.88}, "thermodynamics": {"method": "Our harmonic sums over the same r²SCAN+rVV10 modes of our DFT code, at constant volume.", "known_error": "They weren't checked against measurements. They leave out anharmonicity, expansion, the glass transition and the configurational entropy.", "heat_capacity_j_per_g_k": {"100 K": 0.193, "150 K": 0.272, "200 K": 0.331, "250 K": 0.376, "300 K": 0.41, "400 K": 0.454, "500 K": 0.48, "600 K": 0.496}, "vibrational_entropy_at_300_k_j_per_k_and_mole_of_atoms": 22.0, "zero_point_energy_mev_per_atom": 66.8}, "vibrations": {"method": "Our sums over the same harmonic r²SCAN+rVV10 modes and Allen–Feldman diffusivities of our DFT code, with the cells pooled. A participation ratio is 1 where all atoms share a mode's energy equally.", "known_error": "They weren't checked against measurements. In four cells of various glasses, VASP's wavenumbers agreed within about 5 cm⁻¹ (root mean square). So small a cell describes the lowest band poorly, and overstates a localised mode's participation ratio.", "columns": ["per cent of the modes", "their mean diffusivity in mm²/s", "per cent of the conductivity at 300 K", "their mean participation ratio at Γ", "per cent of the infrared intensity at Γ, by the Born charges of every cell"], "by_wavenumber_per_cm": {"0 to 100": [12.6, 0.466, 27.8, 0.28, 1.2], "100 to 200": [21.2, 0.346, 33.5, 0.37, 5.6], "200 to 300": [16.2, 0.258, 17.8, 0.39, 10.0], "300 to 400": [12.8, 0.178, 8.7, 0.29, 12.5], "400 to 500": [8.8, 0.127, 3.7, 0.16, 13.4], "500 to 600": [8.8, 0.157, 3.8, 0.15, 19.6], "600 to 700": [7.9, 0.145, 2.6, 0.13, 13.7], "700 to 800": [5.6, 0.133, 1.4, 0.09, 10.0], "800 to 900": [3.3, 0.13, 0.6, 0.07, 10.3], "900 to 1000": [2.6, 0.053, 0.2, 0.05, 3.6], "1000 to 1100": [0.2, 0.014, 0.0, 0.03, 0.1]}}, "dielectric_response": {"method": "Perturbation theory in r²SCAN+rVV10 by our DFT code, on a shifted 2×2×2 mesh, with the ions' part from the harmonic modes at Γ. One soft mode can dominate that part in a cell, so these are medians over every cell.", "known_error": "These weren't themselves checked against measurements. In 356 oxide cells both constants were a median 2% above those of a method in VASP, whose static constant erred by about 25% against measured oxides. That one was 1.6 to 1.8 times too high for five of nine films with much La or Zr, and only 0.4 to 0.6 of the four highest measured constants, those of Nb₂O₅, SrTa₂O₆, LaLuO₃ and a bismuth borate.", "electronic_dielectric_constant": 3.8, "static_dielectric_constant": 13.3, "mean_born_charges_e": {"Ga": 2.95, "In": 3.36, "O": -1.98, "W": 5.19, "Zn": 2.2}}, "run_times": ["r²SCAN+rVV10 relaxation, perturbation theory with a field and Allen–Feldman sums in our DFT code, 6 runs (97 to 102 atoms): 552 to 675 s each on 16 vCPUs (AMD EPYC)."]}